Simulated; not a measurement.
{"formula": "Hf3Ni2Zn", "space_group": "P4/mmm", "property": "relaxed structure and formation energy", "method": {"name": "r²SCAN", "program": "dft", "known_error": "On alloys and other crystals with few anions or none in our tests, it missed measured formation enthalpies by 0.05 eV per atom and volumes by 1.5% on average. Its competing phases and elements may have used any of our builds. Put on one zero, their energies agreed within 0.13 meV per atom in nine of ten, but about one magnetic run in fifty ended in another state."}, "notes": ["A learned potential took the relaxation's first steps, and DFT finished it. No distortion of lower symmetry was looked for, except any that an order of spins or orbitals brings, so the crystal may be unstable against one.", "The values with spin–orbit coupling rest on a further run, with no atom moved. All the others leave it out.", "The hull is built from a list of measured and predicted phases of these elements, in the same method. Most of those were relaxed by a learned potential and then loosely by DFT, which in a few left the potential's cell as it was.", "In our tests the cohesive energies of 22 transition metals missed by 0.4 eV per atom on average, and a compound carries its elements' errors in proportion.", "The states at the Fermi level are averaged over about 0.1 eV.", "A label such as Hf1 counts that element's sites, in the structure's order.", "The formation energy is relative to hcp Hf, ferromagnetic fcc Ni and hcp Zn.", "Our list of phases has no other structure of this formula, so none was compared."], "values": {"formation_energy_eV_per_atom": -0.315, "energy_above_hull_meV_per_atom": 100, "cohesive_energy_eV_per_atom": 5.29, "band_gap_eV": 0.0, "states_at_fermi_level_per_eV_per_atom": 0.86, "unenhanced_sommerfeld_coefficient_mJ_per_K2_per_mol_of_atoms": 2.03, "density_g_per_cm3": 12.1, "volume_Å3_per_atom": 16.42, "magnetic_order": "none", "formation_energy_with_spin_orbit_eV_per_atom": -0.32, "band_gap_with_spin_orbit_eV": 0.0, "states_at_fermi_level_with_spin_orbit_per_eV_per_atom": 0.87, "dimensions_of_bonding": 3, "is_polar": false, "nearest_neighbours_Å": {"Hf–Ni": 2.72, "Hf–Zn": 2.84}, "neighbours": {"Hf1": "8 Ni at 2.77 Å and 6 Hf (2 at 3.13 and 4 at 3.18 Å)", "Hf2": "4 Ni at 2.72 Å, 4 Zn at 2.84 Å and 6 Hf (1 at 3.13, 4 at 3.18 and 1 at 3.46 Å)", "Ni": "8 Hf (4 at 2.72 and 4 at 2.77 Å), 5 Ni (4 at 3.18 and 1 at 3.21 Å) and 1 Zn at 3.25 Å", "Zn": "8 Hf at 2.84 Å, 4 Zn at 3.18 Å and 2 Ni at 3.25 Å"}, "lowest_mixture_of_other_formulas": [{"formula": "HfNi", "space_group": "Cmcm", "share_of_atoms": 0.667, "formation_energy_eV_per_atom": -0.5, "structure_is_from": "the Materials Project"}, {"formula": "Hf6Zn7", "space_group": "R-3m", "share_of_atoms": 0.271, "formation_energy_eV_per_atom": -0.256, "structure_is_from": "OQMD"}, {"formula": "Hf2Zn", "space_group": "I4/mmm", "share_of_atoms": 0.062, "formation_energy_eV_per_atom": -0.202, "structure_is_from": "the Materials Project"}], "energy_above_that_mixture_meV_per_atom": 100}, "structure": {"cell": {"a": 3.185, "c": 9.716}, "sites": [["Hf", "1a", 0, 0, 0], ["Hf", "2g", 0, 0, 0.3218], ["Ni", "2h", 0.5, 0.5, 0.1651], ["Zn", "1d", 0.5, 0.5, 0.5]], "relaxed_in": "r²SCAN", "before_relaxation": {"source": "a calculated one from the Alexandria database", "space_group": "P4/mmm", "cell": {"a": 3.207, "c": 9.754}, "sites": [["Hf", "1a", 0, 0, 0], ["Hf", "2g", 0, 0, 0.3215], ["Ni", "2h", 0.5, 0.5, 0.165], ["Zn", "1d", 0.5, 0.5, 0.5]]}}, "notes_on_the_results": {"notes": ["No lower state came from starting with parallel or opposed spins."]}, "run_times": {"relaxation_and_ground_state": ["The learned potential PET-OMat, first guess at the structure, which DFT may not use (6 atoms): 11 s on 4 vCPUs (Intel Xeon).", "r²SCAN single point, 25 runs: from 7 s (6 atoms, 324 k-points, light settings) to 54 s (12 atoms, 200 k-points, spin-polarised, light settings) on 4 vCPUs, summing to 9.9 min.", "r²SCAN single point, 2 runs (12 atoms, 432 k-points, spin-polarised): 32 to 37 s each on 16 vCPUs (AMD EPYC).", "r²SCAN relaxation (6 atoms, 384 k-points, 4 steps): 28 s on 4 vCPUs (Intel Xeon).", "r²SCAN single point with band energies (6 atoms, 432 k-points, bands at 207 k-points): 19 s on 4 vCPUs (Intel Xeon).", "r²SCAN single point with density of states (6 atoms, 243 k-points, 1,944-point k-mesh for the density of states): 11 s on 4 vCPUs (Intel Xeon).", "r²SCAN+SOC single point with density of states (6 atoms, 243 k-points, 1,944-point k-mesh for the density of states): 19 s on 16 vCPUs (AMD EPYC).", "Together these used 68 vCPU-minutes."]}}